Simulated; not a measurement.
{"formula": "Sc4W2Zn3C3", "space_group": "C2/c", "property": "orbital make-up of the electronic states", "method": {"name": "r²SCAN, with Löwdin's projections of the states", "program": "our DFT code", "known_error": "In our tests on 61 crystals, our DFT code and VASP agreed within 0.05 eV on a centre and 1 point on a share nine times in ten, but another choice of orbitals often changes a share by 10 to 60% of itself, and typically moves a centre by 0.1 eV, or by 0.3 for an early metal's d and 0.7 for a metal's p."}, "notes": ["Our DFT code projects the states on free atoms' orbitals, made orthogonal by Löwdin's method, and our own script averages over energy, so counts and shares are approximate.", "A shell's centre is the mean energy of the middle 80% of its filled states, over all its element's atoms, and its marks are the means around their 10% and 90% points. Its count includes its share of the bonds, so a formally empty shell has one too.", "In our tests against measurement (in arXiv:1505.05245 and arXiv:2007.11150), r²SCAN put the d states of Zn and Cd 1.6 to 3.2 eV too high.", "Energies are from the Fermi level, and states are counted down to −17 eV. A shell may have gaps between its marks, so its centre is a mean and needn't be a level. Weight in a distant band can pull a mark far out, and the centre too.", "Densities of states are of both spins, and are converged to about 5%, except beside narrow peaks and in dips. Those at the Fermi level are averaged over about 0.1 eV, so beside a steep edge they take in its tail.", "The rest of the states lies in shells that aren't named, such as most elements' outer s, or in no orbital, as between the atoms. Most metals' empty p shells aren't projected on, so their neighbours' counts and shares take in part of that weight.", "The d shell of Sc is wide enough to take in part of the neighbours' states, so its weight in the filled states and at the Fermi level can be too high.", "These states are calculated without spin–orbit coupling, which would split W 5d."], "values": {"filled_shells": {"Sc 3d": {"electrons_per_atom": 1.9, "centre_eV": -2.11, "lower_mark_eV": null, "upper_mark_eV": -0.3}, "W 5d": {"electrons_per_atom": 5.0, "centre_eV": -3.01, "lower_mark_eV": null, "upper_mark_eV": -0.6}, "Zn 3d": {"electrons_per_atom": 9.9, "centre_eV": -7.04, "lower_mark_eV": -7.5, "upper_mark_eV": -6.7}, "C 2p": {"electrons_per_atom": 3.4, "centre_eV": -3.7, "lower_mark_eV": -5.2, "upper_mark_eV": -1.8}}, "states_at_the_fermi_level_per_eV_per_atom": 0.45, "mean_states_per_eV_per_atom_in_ranges_from_the_fermi_level": {"−1.5 to 0 eV": 0.62, "−0.3 to 0 eV": 0.44, "0 to 0.3 eV": 0.4, "0 to 1.5 eV": 0.37}, "shares_at_the_fermi_level_percent": {"Sc 3d": 43, "W 5d": 26, "C 2p": 10, "Zn 3d": 1, "the rest": 21}, "states_at_the_fermi_level_per_eV_per_atom_of_its_element": {"Sc 3d": 0.58, "W 5d": 0.7, "Zn 3d": 0.01, "C 2p": 0.18}}, "structure": {"cell": {"a": 9.651, "b": 5.6, "c": 13.977, "beta": 104.42}, "sites": [["Sc", "8f", 0.1176, 0.0694, 0.0979], ["Sc", "8f", 0.2081, 0.0924, 0.402], ["W", "8f", 0.064, 0.4107, 0.9284], ["Zn", "4e", 0, 0.8419, 0.25], ["Zn", "8f", 0.1293, 0.4547, 0.2481], ["C", "4c", 0.25, 0.25, 0], ["C", "8f", 0.0788, 0.263, 0.4999]], "relaxed_in": "r²SCAN", "starting_structure": "a calculated one from the Open Quantum Materials Database"}, "ground_state": {"method": "r²SCAN", "program": "our DFT code", "energy_above_hull_meV_per_atom": 44, "magnetic_order": "none"}, "notes_on_the_results": {"notes": ["Part of Sc 3d lies far down, among the s bands, which pull its lower mark down to −6.8 eV, so that isn't given as a value.", "Part of W 5d lies far down, among the s bands, which pull its lower mark down to −7.5 eV, so that isn't given as a value.", "Within 1.5 eV of the Fermi level the density of states, per eV and atom and averaged over about 0.1 eV, is highest (0.79) at −0.65 eV. It stays above half of that from −1.58 to +0.23 eV, which reaches beyond those 1.5 eV. Within 1.5 eV of the Fermi level it is lowest (0.21) at +1.35 eV."]}, "run_times": {"this_property": ["Our DFT code, r²SCAN single point with density of states (24 atoms, 8×8×8 k-mesh, 14×14×14 k-mesh for the density of states): 4.2 min on 16 vCPUs (AMD EPYC)."]}}